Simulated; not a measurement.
{"formula": "MgZnNiMnTi4O12", "space_group": "P1", "property": "Bader charges", "method": {"name": "r²SCAN+U (U = 2.4 eV on Ni, 1.7 eV on Mn and 1.4 eV on Ti), with Bader's analysis of the density", "program": "our DFT code", "known_error": "In our tests on over 100 crystals, our DFT code's and VASP's mean charges of an element differed by 0.01 e in the median, and by about 0.3 e at most, in perchlorates, where our DFT code's match a calculation with all the electrons."}, "notes": ["Sites are numbered by element in the order of the structure's list, and are given only where an element's atoms differ by 0.05 e or more.", "A Bader charge is not an oxidation state: in a salt it's usually smaller, and in an alloy it also counts how the atoms share the space.", "Our own script averages the atoms' charges, and gives any maximum of the density on a bond between two like atoms of a non-metal or metalloid to those atoms.", "The remaining notes are on the crystal's structure and ground state.", "In our tests on oxides, the gap in r²SCAN with a U missed measured ones by 0.5 eV on average, and was about as often too wide as too narrow.", "r²SCAN+U can choose the wrong magnetic order, or give one to a crystal that really has none."], "structure": {"cell": {"a": 5.082, "b": 5.494, "c": 8.808, "alpha": 105.41, "beta": 90.03, "gamma": 117.49}, "sites": [["Mg", "1a", -0.0001, -0.0001, 0.0005], ["Zn", "1a", 0.5075, 0.0196, 0.4975], ["Ni", "1a", 0.4415, 0.884, 0.1451], ["Mn", "1a", 0.9271, 0.8582, 0.6388], ["Ti", "1a", 0.1817, 0.3762, 0.3919], ["Ti", "1a", 0.2511, 0.501, 0.7512], ["Ti", "1a", 0.69, 0.3724, 0.8936], ["Ti", "1a", 0.7467, 0.5006, 0.2434], ["O", "1a", 0.0075, 0.675, 0.8016], ["O", "1a", 0.0301, 0.6711, 0.4262], ["O", "1a", 0.4113, 0.2052, 0.7072], ["O", "1a", 0.4272, 0.198, 0.3436], ["O", "1a", 0.4602, 0.1962, 0.0389], ["O", "1a", 0.4611, 0.6721, 0.6007], ["O", "1a", 0.5019, 0.6729, 0.2923], ["O", "1a", 0.5336, 0.6765, 0.9352], ["O", "1a", 0.8995, 0.1936, 0.2063], ["O", "1a", 0.9339, 0.1998, 0.8477], ["O", "1a", 0.9579, 0.2023, 0.5388], ["O", "1a", 0.9773, 0.6753, 0.1003]], "relaxed_in": "r²SCAN+U (U = 2.4 eV on Ni, 1.7 eV on Mn and 1.4 eV on Ti)", "starting_structure": "a calculated one from the Materials Project"}, "values": {"mean_charges_e": {"Mg": 1.77, "Zn": 1.39, "Ni": 1.36, "Mn": 1.58, "Ti": 2.35, "O": -1.29}, "charges_of_unlike_sites_e": {"O1": -1.32, "O2": -1.27, "O3": -1.28, "O4": -1.26, "O5": -1.32, "O6": -1.28, "O7": -1.25, "O8": -1.3, "O9": -1.32, "O10": -1.33, "O11": -1.28, "O12": -1.29}, "mean_basin_volumes_Å3": {"Mg": 4.7, "Zn": 8.9, "Ni": 9.0, "Mn": 9.5, "Ti": 6.9, "O": 12.4}}, "ground_state": {"method": "r²SCAN+U", "program": "our DFT code", "energy_above_hull_meV_per_atom": 12, "magnetic_order": "antiferromagnetic"}, "run_times": {"this_property": ["Our DFT code, r²SCAN+U single point with Bader charges (40 atoms, 96 k-points, spin-polarised): 2.1 min on 16 vCPUs (AMD EPYC)."]}}